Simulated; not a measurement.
{"formula": "KY3Ag2Se6", "space_group": "C2/m", "property": "Bader charges", "method": {"name": "r²SCAN+rVV10, with Bader's analysis of the density", "program": "our DFT code", "known_error": "In our tests on over 100 crystals, our DFT code's and VASP's mean charges of an element differed by 0.01 e in the median, and by about 0.3 e at most, in perchlorates, where our DFT code's match a calculation with all the electrons."}, "notes": ["Sites are numbered by element in the order of the structure's list, and are given only where an element's atoms differ by 0.05 e or more.", "A Bader charge is not an oxidation state: in a salt it's usually smaller, and in an alloy it also counts how the atoms share the space.", "Our own script averages the atoms' charges, and gives any maximum of the density on a bond between two like atoms of a non-metal or metalloid to those atoms.", "The remaining notes are on the crystal's structure and ground state.", "r²SCAN+rVV10 puts Cu's and Ag's filled d levels too high, so such a compound's gap is typically 0.6 to 1.1 eV too narrow, and can close."], "structure": {"cell": {"a": 18.871, "b": 4.127, "c": 8.186, "beta": 105}, "sites": [["K", "2a", 0, 0, 0], ["Ag", "4i", 0.3125, 0, 0.6763], ["Y", "2c", 0, 0, 0.5], ["Y", "4i", 0.3294, 0, 0.1828], ["Se", "4i", 0.1601, 0, 0.5622], ["Se", "4i", 0.1741, 0, 0.072], ["Se", "4i", 0.4846, 0, 0.2627]], "relaxed_in": "r²SCAN+rVV10", "starting_structure": "a calculated one from the Alexandria database"}, "values": {"mean_charges_e": {"K": 0.78, "Ag": 0.42, "Y": 1.96, "Se": -1.25}, "charges_of_unlike_sites_e": {"Se1": -1.19, "Se2": -1.24, "Se3": -1.33}, "mean_basin_volumes_Å3": {"K": 18.7, "Ag": 21.8, "Y": 15.2, "Se": 33.4}}, "ground_state": {"method": "r²SCAN+rVV10", "program": "our DFT code", "energy_above_hull_meV_per_atom": 58, "magnetic_order": "none"}, "run_times": {"this_property": ["Our DFT code, r²SCAN+rVV10 single point with Bader charges (12 atoms, 135 k-points): 16 s on 16 vCPUs (Intel Xeon)."]}}